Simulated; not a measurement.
{"formula": "Sr28In11", "space_group": "Imm2", "property": "orbital make-up of the electronic states", "method": {"name": "r²SCAN, with Löwdin's projections of the states", "program": "our DFT code", "known_error": "In our tests on 61 crystals, our DFT code and VASP agreed within 0.05 eV on a centre and 1 point on a share nine times in ten, but another choice of orbitals often changes a share by 10 to 60% of itself, and typically moves a centre by 0.1 eV, or by 0.3 for an early metal's d and 0.7 for a metal's p."}, "notes": ["Our DFT code projects the states on free atoms' orbitals, made orthogonal by Löwdin's method, and our own script averages over energy, so counts and shares are approximate."], "caution": "Some of these results are doubtful; see the notes after them.", "structure": {"cell": {"a": 5.821, "b": 67.354, "c": 8.227}, "sites": [["Sr", "2a", 0, 0, 0], ["Sr", "2b", 0, 0.5, 0.1852], ["Sr", "4d", 0, 0.0437, 0.6195], ["Sr", "4d", 0, 0.0596, 0.0727], ["Sr", "4d", 0, 0.1175, 0.7717], ["Sr", "4d", 0, 0.1369, 0.2123], ["Sr", "4d", 0, 0.1761, 0.8349], ["Sr", "4d", 0, 0.2243, 0.2207], ["Sr", "4d", 0, 0.2377, 0.7536], ["Sr", "4d", 0, 0.2942, 0.0751], ["Sr", "4d", 0, 0.3178, 0.6507], ["Sr", "4d", 0, 0.3532, 0.0331], ["Sr", "4d", 0, 0.4038, 0.6582], ["Sr", "4d", 0, 0.4169, 0.1335], ["Sr", "4d", 0, 0.4702, 0.7857], ["In", "2a", 0, 0, 0.4089], ["In", "4d", 0, 0.091, 0.4069], ["In", "4d", 0, 0.1799, 0.4267], ["In", "4d", 0, 0.2733, 0.4581], ["In", "4d", 0, 0.3605, 0.4385], ["In", "4d", 0, 0.457, 0.3886]], "relaxed_in": "r²SCAN", "starting_structure": "a measured one from the Crystallography Open Database"}, "values": {"filled_shells": null, "shares_at_the_fermi_level_percent": null}, "ground_state": {"method": "r²SCAN", "program": "our DFT code", "energy_above_hull_meV_per_atom": 0, "magnetic_order": "ferromagnetic", "kind_of_order_is_decided_in_this_method": false}, "notes_on_the_results": {"notes": ["A run for this analysis departs from the ground state's: a moment differs by 0.25 μB. So one of the two isn't converged, or they are in different states. For that reason its figures, which follow, don't count as the crystal's values. Filled states per atom, of the shells that this analysis covers, with their centre, and in brackets their mean energies around the 10% and the 90% mark: In 5s, 1.6 electrons at −5.09 eV (−5.45 to −3.48); In 5p, 3.8 electrons at −0.91 eV (−2.01 to −0.33). Energies are from the Fermi level, and states are counted down to −17 eV. A shell may have gaps between its marks, and a little weight in a distant band can pull either one far out.", "A run for this analysis departs from the ground state's: a moment differs by 0.25 μB. So one of the two isn't converged, or they are in different states. For that reason its figures, which follow, don't count as the crystal's values. States at the Fermi level, per eV and per atom of each element: Sr 4d 0.199, In 5s 0.005 and In 5p 0.173. So the states there are 62% Sr 4d, 1% In 5s, 21% In 5p and 17% in other orbitals. The d shell of Sr is wide enough to take in part of its neighbours' states, so its share can be too high. All the states, of both spins, per eV and atom: 0.232 at the Fermi level. Below it they average 0.314 over 0.3 eV and 0.784 over 1.5 eV, and above it 0.441 and 0.828. Within 1.5 eV of the Fermi level, and averaged over about 0.1 eV, that density is highest (1.67) at −0.40 eV, and stays above half of that from −0.78 to −0.28 eV. It is lowest (0.16) at −0.10 eV.", "The remaining notes are on the crystal's structure and ground state.", "The magnetic order is undecided, since a rougher run with opposed spins, which are slight within the atomic spheres, ended near or below parallel spins and wasn't followed up. DFT often gives a metal weak moments that the real one lacks, so this one's may not be real."]}, "run_times": {"this_property": ["Our DFT code, r²SCAN single point with density of states, 8 runs (39 atoms, 12×12×12 k-mesh for the density of states, spin-polarised): from 2.4 h (6×6×6 k-mesh) to 6.7 h (9×9×9 k-mesh) on 32 vCPUs, summing to 31 h.", "Of these, the runs added for the analysis of the shells (methods run: r²SCAN) used 428 vCPU-hours.", "Of these, the runs added for the analysis of the Fermi level (methods run: r²SCAN) used 556 vCPU-hours.", "A calculation may also rest on runs that weren't added for it."]}}